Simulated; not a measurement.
{"formula": "GaAlO3", "space_group": "C2/m", "property": "surface energy and band edges", "of": {"face": "(0 0 1)", "termination": "O, with Al at 0.67 Å beneath it as cut"}, "method": {"name": "r²SCAN on a slab, with HSE06 for the band edges that are marked so", "program": "dft", "known_error": "In our tests on ten faces, ionisation energies were on average 0.4 eV off in HSE06 and 0.8 in r²SCAN, and up to 1.1 and 1.7 too low (MgO), and seven faces' affinities 0.3 and 0.4 eV off on average, and up to 0.9 and 1.2; the surface energy is untested."}, "notes": ["The band edges are the crystal's own, and leave out the face's states in the gap.", "The cut breaks 22.6 Al–O (2.01 Å) bonds per nm², for the two new faces together.", "The slab is bare and stoichiometric. A learned potential (PET-OMat) chose its cut and starting positions, from which r²SCAN relaxed it, with its middle held. A reconstruction may have been missed.", "The remaining notes are on the crystal's structure and ground state.", "The gap in r²SCAN is typically 20 to 30% too narrow, by our tests."], "structure": {"cell": {"a": 12.003, "b": 2.954, "c": 5.724, "beta": 104.26}, "sites": [["Ga", "4i", 0.0915, 0, 0.2969], ["Al", "4i", 0.3399, 0, 0.1816], ["O", "4i", 0.1651, 0, 0.6174], ["O", "4i", 0.1751, 0, 0.0611], ["O", "4i", 0.4988, 0, 0.2409]], "relaxed_in": "r²SCAN", "starting_structure": "an ordered model of a disordered alloy, made by putting other elements into a structure from the Materials Project or the Crystallography Open Database and relaxing it with the learned potential PET-OMat", "slab": {"atoms": 40, "thickness_A": 22.2, "surface_cell": {"a": 2.95, "b": 6.18, "gamma": 76.2}}}, "values": {"surface_energy_J_per_m2": 1.64, "ionisation_energy_eV": 8.45, "electron_affinity_eV": 4.46, "ionisation_energy_hse06_eV": 9.29, "electron_affinity_hse06_eV": 4.15, "gap_at_face_eV": 2.55, "filled_surface_states_above_valence_top_eV": 1.44, "tensile_surface_stress_averaged_over_directions_N_per_m": -1.2, "outer_atoms_move_out_from_slab_middle_A": {"O": -0.15}}, "ground_state": {"method": "r²SCAN", "program": "dft", "energy_above_hull_meV_per_atom": 2, "magnetic_order": "none"}, "run_times": {"this_property": ["The learned potential PET-OMat, first guess at the structure, which DFT may not use (10 atoms): 9 s on 4 vCPUs (Intel Xeon).", "The learned potential PET-OMat, screening and relaxations of candidate slabs, 3 runs (at most 128 atoms): from 94 s (1 face) to 5.7 min (15 faces) on 16 vCPUs (AMD EPYC), summing to 8.8 min.", "r²SCAN relaxation in a fixed cell, 8 runs (18 k-points, cell with vacuum): from 7 s (30 atoms, 5 steps) to 22 s (50 atoms, 6 steps) on 16 vCPUs (AMD EPYC), summing to 1.8 min.", "r²SCAN single point, 11 runs: from 5 s (10 atoms, 140 k-points) to 36 s (30 atoms, 28 k-points, cell with vacuum) on 4 vCPUs, summing to 3.4 min.", "r²SCAN single point, 4 runs (cell with vacuum): from 12 s (40 atoms, 28 k-points) to 15 s (50 atoms, 21 k-points) on 16 vCPUs (AMD EPYC), summing to 54 s.", "r²SCAN single point with band energies, 4 runs (cell with vacuum): from 22 s (40 atoms, 28 k-points, bands at 43 k-points) to 36 s (50 atoms, 21 k-points, bands at 44 k-points) on 16 vCPUs (AMD EPYC), summing to 1.9 min.", "r²SCAN single point with band energies, 2 runs (10 atoms, 80 k-points, bands at 1 k-point): 7 s each on 4 vCPUs (AMD EPYC).", "HSE06 single point with band energies (10 atoms, 80 k-points, bands at 2 k-points): 11 s on 16 vCPUs (AMD EPYC).", "HSE06 single point, 4 runs (30 atoms, cell with vacuum): from 87 s (15 k-points) to 1.9 min (10 k-points) on 16 vCPUs (AMD EPYC), summing to 6.4 min.", "Together these used 5.6 vCPU-hours.", "These runs were for 4 cuts of its faces together."]}}